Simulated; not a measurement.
{"formula": "Tl2AgCuBr5", "space_group": "Cmc2_1", "property": "magnetic ground state among collinear orders", "method": {"name": "r²SCAN+U+rVV10 (U = 3 eV on Cu)", "program": "dft", "known_error": "It can choose the wrong order, or give one to a crystal that really has none, and on three antiferromagnets of divalent Cu in our tests, r²SCAN with a U made the strongest coupling 1.3 to 1.9 times the measured one. Its competing phases and elements may have used any of our builds. Put on one zero, their energies agreed within 0.13 meV per atom in nine of ten, but about one magnetic run in fifty ended in another state."}, "notes": ["The moments are spins alone, and a site's is that within a sphere whose radius is about 0.4 of its atom's shortest bond.", "A label such as Br1 counts that element's sites, in the structure's order.", "The values with spin–orbit coupling rest on a further run, with no atom moved and the spins started along c. All the others leave it out."], "caution": "Some of these results are doubtful; see the notes after them.", "structure": {"cell": {"a": 4.027, "b": 18.831, "c": 13.098}, "sites": [["Tl", "4a", 0, 0.1327, 0], ["Tl", "4a", 0, 0.1159, 0.3699], ["Ag", "4a", 0, 0.2056, 0.702], ["Cu", "4a", 0, 0.4428, 0.1218], ["Br", "4a", 0, 0.0409, 0.7204], ["Br", "4a", 0, 0.2935, 0.3454], ["Br", "4a", 0, 0.3154, 0.0575], ["Br", "4a", 0, 0.3549, 0.6864], ["Br", "4a", 0, 0.5052, 0.9602]], "relaxed_in": "r²SCAN+U+rVV10 (U = 3 eV on Cu)", "starting_structure": "a calculated one from the Alexandria database"}, "values": {"magnetic_order": "ferromagnetic", "kind_of_order_is_decided_in_this_method": false, "net_moment_μB_per_formula_unit": 0.44, "magnetisation_T": 0.021, "site_moments_μB": {"Ag": 0.03, "Cu": 0.18, "Br1": 0.06, "Br3": 0.03}, "spin_polarisation_at_fermi_level_percent": -18, "with_spin_orbit": {"sizes_of_spin_moments_μB": {"Cu": 0.17}, "net_spin_moment_μB_per_formula_unit": 0.37}, "without_it_on_the_same_k_points": {"sizes_of_spin_moments_μB": {"Cu": 0.18}, "net_spin_moment_μB_per_formula_unit": 0.4}, "list_of_orders": [{"order": "parallel spins", "energy_meV_per_magnetic_atom": 0}, {"order": "spins opposed in none of the Cu–Cu pairs at 6.89 Å and all at 9.63 Å", "energy_meV_per_magnetic_atom": 0.1}, {"order": "spins opposed in all of the Cu–Cu pairs at 6.89 Å and none at 9.63 Å", "energy_meV_per_magnetic_atom": 0.4}, {"order": "spins opposed in all of the Cu–Cu pairs at 6.89 Å and all at 9.63 Å", "energy_meV_per_magnetic_atom": 1.3}]}, "ground_state": {"method": "r²SCAN+U+rVV10", "program": "dft", "energy_above_hull_meV_per_atom": 26}, "notes_on_the_results": {"notes": ["By their coarse meshes of k-points, the list's energies can be several meV off.", "The polarisation is averaged over about 0.1 eV, and is negative since it favours the minority spin.", "The crystal's relaxation moved far from the starting structure.", "The magnetic order is undecided, since the lowest states are too close to rank with confidence. One of them has opposed spins and no net moment, and the values are for another.", "This is the lowest state found from 14 collinear starts. The list's distances and energies, per Cu, are from rougher runs with fewer k-points, on the structure relaxed from parallel spins. The list leaves out the state without moments, which lies at +17.4.", "It isn't a half-metal: the majority spin has a gap of 2.68 eV, but the Fermi level lies 0.27 eV below it.", "The crystal comes out as a metal with its U, which suits insulators: a U favours moments, and an order of charges or orbitals that would open a gap can be missed."]}}